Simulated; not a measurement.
{"formula": "La2Sn", "space_group": "Pnma", "property": "electric field gradients and quadrupole couplings", "method": {"name": "r²SCAN", "program": "dft", "known_error": "In our tests on 74 crystals, 83 quadrupole couplings of various elements lay typically 10% from the measured ones, and within 25% four times in five, though small ones can be far off."}, "notes": ["The gradients are for atoms at rest. Vzz is the tensor's principal value of largest size. A coupling is the size of eQVzz/h, for the isotope's tabulated quadrupole moment Q (Stone, IAEA, INDC(NDS)-0833, 2021). A site's number counts its element's sites in the structure's order.", "Spin–orbit coupling is left out, which can move the gradients at and beside Sn. In our tests it moved some heavy elements' by next to nothing, and Bi's in Bi₂Se₃ by over half."], "caution": "Some of these results are doubtful; see the notes after them.", "values": {"sites": {"La1": {"Vzz_1e21_V_per_m2": -10.6, "asymmetry": 0.81, "Vzz_axis": "at 54° to its shortest bond (to Sn)", "isotope": "139La", "quadrupole_coupling_size_MHz": 52.9, "highest_NQR_line_MHz": 10.6}, "La2": {"Vzz_1e21_V_per_m2": -13.5, "asymmetry": 0.24, "Vzz_axis": "at 50° to its shortest bond (to Sn)", "isotope": "139La", "quadrupole_coupling_size_MHz": 67.3, "highest_NQR_line_MHz": 14.3}, "Sn": {"Vzz_1e21_V_per_m2": -6.44, "asymmetry": 0.95}}}, "structure": {"cell": {"a": 7.149, "b": 5.088, "c": 10.76}, "sites": [["La", "4c", 0.0889, 0.25, 0.1988], ["La", "4c", 0.1721, 0.25, 0.5556], ["Sn", "4c", 0.1964, 0.25, 0.8741]], "relaxed_in": "r²SCAN", "starting_structure": "a calculated one from the Alexandria database"}, "ground_state": {"method": "r²SCAN", "program": "dft", "energy_above_hull_meV_per_atom": 1, "magnetic_order": "none"}, "notes_on_the_results": {"notes": ["At Sn, a coarser mesh of k-points may change the gradient by up to a quarter, or by 0.04 × 10²¹ V/m² where it is small.", "Where the asymmetry is near 1, Vzz's sign and axis say little."]}, "run_times": {"this_property": ["r²SCAN single point with electric field gradients (12 atoms, 500 k-points): 18 s on 16 vCPUs (AMD EPYC).", "r²SCAN single point with electric field gradients (12 atoms, 210 k-points): 35 s on 4 vCPUs (AMD EPYC).", "Together these used 7.1 vCPU-minutes."]}}